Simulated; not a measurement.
{"formula": "La2BiCuS5", "space_group": "Pnma", "property": "Seebeck coefficient against doping and temperature", "of": {"carriers": "electrons"}, "method": {"name": "Boltzmann equation at a constant relaxation time, on HSE06's bands with spin–orbit coupling, as our own script fitted them to its levels and r²SCAN's", "program": "The DFT code and BoltzTraP2 26.3.1", "known_error": "In our only tests with gaps over 1 eV in r²SCAN, on three oxides and TiCoSb, whose gaps reach 2.2 eV, it fell short of all 14 measured coefficients, typically by a third. Our checks add no k-points between the lines that a note describes, so a value can occasionally be off by several times what they show, above all where many bands cross near an edge, as in a supercell."}, "notes": ["Each mass is that of one parabolic band with as many electrons and the same conductivity or Seebeck coefficient.", "The values without an axis are for grains of all orientations side by side.", "While one sign of carrier conducts, the coefficient depends on how the relaxation time changes with energy, and not on its length. The second set of values has scattering in proportion to the density of states, which in doped crystals missed measurements by more, nearly always falling short, and sometimes had the wrong sign.", "The highest power factor is sought among the dopings of 10¹⁷ to 10²¹ per cm³ that give the coefficient the carriers' own sign, and leave the Fermi level within 0.5 eV of the gap.", "Doping only moves the Fermi level in the static crystal's bands, which is crude at 10²¹ per cm³. Phonon drag and polarons are left out, and whether the crystal can be so doped or so heated isn't calculated.", "The remaining notes are on the crystal's structure and ground state.", "r²SCAN puts Cu's and Ag's filled d levels too high, so such a compound's gap is typically 0.6 to 1.1 eV too narrow, and can close."], "structure": {"cell": {"a": 12.06, "b": 3.998, "c": 17.075}, "sites": [["La", "4c", 0.0352, 0.25, 0.1733], ["La", "4c", 0.3741, 0.25, 0.0971], ["Bi", "4c", 0.2996, 0.25, 0.8629], ["Cu", "4c", 0.4099, 0.25, 0.4972], ["S", "4c", 0.0102, 0.25, 0.7017], ["S", "4c", 0.0854, 0.25, 0.9262], ["S", "4c", 0.106, 0.25, 0.4687], ["S", "4c", 0.2624, 0.25, 0.2655], ["S", "4c", 0.3087, 0.25, 0.6095]], "relaxed_in": "r²SCAN", "starting_structure": "a calculated one from the Materials Project"}, "values": {"net_doping_per_cm3": [1e+18, 1e+19, 1e+20, 1e+21], "seebeck_coefficient_microvolt_per_K": {"300 K": [-593, -394, -196, -44], "600 K": [-650, -452, -254, -76], "900 K": [-687, -489, -291, -103]}, "seebeck_coefficient_with_scattering_by_density_of_states_microvolt_per_K": {"300 K": [-592, -394, -196, -33], "600 K": [-639, -440, -240, -59], "900 K": [-668, -470, -271, -79]}, "seebeck_coefficient_by_axis_microvolt_per_K": {"a": {"300 K": [-569, -371, -172, -45], "600 K": [-616, -417, -218, -58], "900 K": [-652, -454, -256, -82]}, "b": {"300 K": [-608, -410, -211, -49], "600 K": [-668, -470, -271, -85], "900 K": [-703, -505, -306, -112]}, "c": {"300 K": [-584, -386, -190, 20], "600 K": [-627, -428, -228, -9], "900 K": [-645, -447, -247, -36]}}, "conductivity_over_relaxation_time_1e18_per_ohm_m_s": {"300 K": [0.018, 0.18, 1.7, 16], "600 K": [0.017, 0.17, 1.7, 16], "900 K": [0.016, 0.16, 1.6, 15]}, "conductivity_over_relaxation_time_by_axis_1e18_per_ohm_m_s": {"a": {"300 K": [0.017, 0.17, 1.6, 7.4], "600 K": [0.013, 0.13, 1.2, 7.5], "900 K": [0.011, 0.11, 1.0, 7.1]}, "b": {"300 K": [0.029, 0.29, 3.0, 37], "600 K": [0.032, 0.33, 3.3, 36], "900 K": [0.034, 0.34, 3.4, 35]}, "c": {"300 K": [0.0064, 0.063, 0.61, 3.1], "600 K": [0.0055, 0.055, 0.54, 2.9], "900 K": [0.0046, 0.046, 0.44, 2.6]}}, "undoped_seebeck_coefficient_microvolt_per_K": {"900 K": -102}, "undoped_seebeck_coefficient_with_scattering_by_density_of_states_microvolt_per_K": {"900 K": 106}, "undoped_seebeck_coefficient_by_axis_microvolt_per_K": {"a": {"900 K": 345}, "b": {"900 K": -548}, "c": {"900 K": 350}}, "undoped_conductivity_over_relaxation_time_1e18_per_ohm_m_s": {"900 K": 0.0004}, "undoped_conductivity_over_relaxation_time_by_axis_1e18_per_ohm_m_s": {"a": {"900 K": 0.00042}, "b": {"900 K": 0.00061}, "c": {"900 K": 0.00019}}, "undoped_carriers_of_each_sign_per_cm3": {"900 K": 1.4e+16}, "fermi_level_above_the_conduction_band_bottom_eV": {"300 K": [-0.12, -0.06, 0.01, 0.19], "600 K": [-0.29, -0.17, -0.04, 0.19], "900 K": [-0.46, -0.28, -0.1, 0.17]}, "conductivity_mass_in_electron_masses": {"300 K": [1.6, 1.6, 1.6, 1.8], "600 K": [1.7, 1.7, 1.7, 1.8], "900 K": [1.7, 1.7, 1.7, 1.9]}, "seebeck_mass_in_electron_masses": {"300 K": [2.2, 2.1, 2.0, 1.5], "600 K": [1.7, 1.7, 1.6, 1.3], "900 K": [1.5, 1.5, 1.5, 1.2]}, "highest_power_factor_over_relaxation_time_1e10_W_per_m_K2_s": {"300 K": 6.9, "600 K": 13, "900 K": 19}, "doping_at_that_power_factor_per_cm3": {"300 K": 1e+20, "600 K": 3e+20, "900 K": 4e+20}, "seebeck_coefficient_at_that_power_factor_microvolt_per_K": {"300 K": -173, "600 K": -169, "900 K": -168}, "gap_of_these_bands_eV": 1.56}, "ground_state": {"method": "r²SCAN", "program": "dft", "energy_above_hull_meV_per_atom": 0, "magnetic_order": "none"}, "notes_on_the_results": {"notes": ["The bands are r²SCAN's, corrected by a fit to HSE06's own levels at 34 k-points. Near the edges the fit misses a point that is left out of it by about 7 meV, on average.", "The bands have a gap of 1.56 eV, against a gap of 1.14 eV in r²SCAN with spin–orbit coupling. HSE06 places f bands only roughly, so these results would be unreliable if the narrow f bands of La lay near a band edge, which this calculation doesn't tell.", "The sums count the calculated bands' states within 1.2 eV of the band edges, with BoltzTraP2's limit on the Fermi function's argument (fd._FD_XMAX) set to 60. For the second set, our script finds the mean squared velocity at each energy in bins of 0.005 meV, on up to eight randomly shifted k-meshes.", "BoltzTraP2 interpolated the bands from 468 k-points that symmetry leaves distinct, and misses further points near the edges by about 2 meV. The crystal's lattice planes lie up to 17.1 Å apart, so each k-point near a band edge was put on a line of 16 across the zone, at right angles to those planes. As a check, the sums were repeated with lines of half as many, and with a Fourier series that is smoother from one line to the next, each time with other random shifts. That changes the given tables of Seebeck coefficients and conductivities by 5% or less, with a coefficient's size taken as at least 86 μV/K and at most 500.", "The undoped values hang on the gap, and the coefficient above all on the assumption that electrons and holes have the same relaxation time. At 900 K the two sets disagree even in its sign, so the bands alone don't settle it. At 900 K they hold only for a perfect crystal, since a real one's defects can outnumber so few carriers. At 300 and 600 K so few carriers cross the gap that they aren't given."]}, "run_times": {"this_property": ["r²SCAN+SOC single point with band energies, 7 runs (36 atoms, 12 k-points): from 71 s (bands at 4 k-points) to 5.0 min (bands at 27 k-points) on 16 vCPUs (Intel Xeon), summing to 20 min.", "Gaussian-process model of a hybrid's correction to the bands, 3 runs: 1 to 2 s each on 4 vCPUs (AMD EPYC), summing to 5 s.", "HSE06+SOC single point with band energies, 5 runs (36 atoms, 6 k-points, bands at 6 k-points, light settings): 5.4 to 14 min each on 16 vCPUs, summing to 51 min.", "r²SCAN+SOC single point with band energies, 9 runs (36 atoms, 12 k-points): from 1.9 min (bands at 37 k-points) to 7.1 min (bands at 38 k-points) on 16 vCPUs (Intel Xeon), summing to 43 min.", "BoltzTraP2, band interpolation and Boltzmann transport, 3 runs (36 atoms, 21 bands): from 11 s (247 irreducible k-points) to 23 s (468 irreducible k-points) on 4 vCPUs (AMD EPYC), summing to 54 s.", "Together these used 30 vCPU-hours."]}}